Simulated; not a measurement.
{"formula": "C15H18O3S2", "space_group": "Cc", "property": "relaxed structure and formation energy", "method": {"name": "r²SCAN+rVV10", "program": "dft", "known_error": "On molecular and organic crystals with hydrogen in our tests, none with a Hubbard U, it put 14 formation energies 0.1 eV per atom below their measured enthalpies, and made volumes 5% too small, on average. Its competing phases and elements may have used any of our builds. Put on one zero, their energies agreed within 0.13 meV per atom in nine of ten, but about one magnetic run in fifty ended in another state."}, "notes": ["The hull is built from a list of measured and predicted phases of these elements, in the same method. Most of those were relaxed by a learned potential and then loosely by DFT, which in a few left the potential's cell as it was.", "The formation energy leaves out zero-point energy, which matters with so much hydrogen.", "The cohesive energy is relative to free atoms, and not to free molecules.", "An organic compound can lie far above the hull and still keep, since its bonds change only over high barriers.", "The groups are judged by their atoms' distances, and leave out bonds to metals.", "A label such as C1 counts that element's sites, in the structure's order.", "The formation energy is relative to graphite, H₂ molecules, O₂ molecules and orthorhombic S₈.", "Our list of phases has no other structure of this formula, so none was compared.", "In a crystal of molecules, the gap in r²SCAN+rVV10 was typically 35 to 45% narrower than by G₀W₀ in our tests."], "values": {"formation_energy_eV_per_atom": -0.143, "energy_above_hull_meV_per_atom": 212, "cohesive_energy_eV_per_atom": 4.68, "band_gap_eV": 2.59, "gap_is_direct": true, "least_direct_gap_eV": 2.59, "density_g_per_cm3": 1.44, "volume_Å3_per_atom": 9.41, "magnetic_order": "none", "covalent_groups_of_non_metals_per_formula_unit": {"C15H18O3S2": 1}, "dimensions_of_bonding": 0, "is_polar": true, "nearest_neighbours_Å": {"C–H": 1.08, "C–O": 1.21, "C–C": 1.33, "O–S": 1.45, "C–S": 1.71}, "neighbours": {"C1, C9, C13 and C14": "3 H at 1.09 Å and 1 C at 1.53 to 1.54 Å", "C2 and C4": "4 C at 1.50 to 1.56 Å", "C3, C7, C12 and C15": "1 H at 1.08 Å, 1 C at 1.33 to 1.37 Å and 1 S at 1.71 to 1.77 Å (C–C–S 109 to 112°)", "C5": "1 O at 1.21 Å and 2 C at 1.54 and 1.56 Å", "C6 and C8": "3 C at 1.34 to 1.52 Å", "C10 and C11": "1 H at 1.08 Å and 2 C at 1.33 to 1.49 Å (C–C–C 113 to 115°)", "H1, H2, H3, H4, H5, H6, H7, H8, H9, H10, H11, H12, H13, H14, H15, H16, H17 and H18": "1 C at 1.08 to 1.09 Å", "O1": "1 C at 1.21 Å", "O2 and O3": "1 S at 1.45 Å", "S1": "2 O at 1.45 Å (117° apart) and 2 C at 1.75 and 1.77 Å", "S2": "2 C at 1.71 Å (92° apart)"}, "lowest_mixture_of_other_formulas": [{"formula": "CH4", "space_group": "I-43m", "share_of_atoms": 0.395, "formation_energy_eV_per_atom": -0.258, "structure_is_from": "the Materials Project"}, {"formula": "C", "share_of_atoms": 0.316}, {"formula": "H2O", "space_group": "R-3", "share_of_atoms": 0.237, "formation_energy_eV_per_atom": -1.067, "structure_is_from": "the Materials Project"}, {"formula": "S", "share_of_atoms": 0.053}], "energy_above_that_mixture_meV_per_atom": 212}, "structure": {"cell": {"a": 7.744, "b": 15.068, "c": 12.598, "beta": 103.39}, "sites": [["C", "4a", 0, 0.0221, 0], ["C", "4a", 0.0363, 0.106, 0.9396], ["C", "4a", 0.0643, 0.3321, 0.7931], ["C", "4a", 0.0968, 0.2799, 0.9879], ["C", "4a", 0.0978, 0.1807, 0.0233], ["C", "4a", 0.1598, 0.2958, 0.8853], ["C", "4a", 0.1789, 0.088, 0.776], ["C", "4a", 0.1892, 0.0877, 0.8862], ["C", "4a", 0.2211, 0.3314, 0.0803], ["C", "4a", 0.3489, 0.2805, 0.8823], ["C", "4a", 0.3612, 0.0622, 0.9467], ["C", "4a", 0.3908, 0.306, 0.7902], ["C", "4a", 0.3681, 0.3691, 0.3548], ["C", "4a", 0.4076, 0.1842, 0.4789], ["C", "4a", 0.4752, 0.0436, 0.8819], ["H", "4a", 0.0668, 0.1044, 0.7106], ["H", "4a", 0.1109, 0.4786, 0.4059], ["H", "4a", 0.1188, 0, 0.0583], ["H", "4a", 0.1687, 0.3276, 0.1531], ["H", "4a", 0.2259, 0.4011, 0.0578], ["H", "4a", 0.261, 0.3532, 0.3945], ["H", "4a", 0.355, 0.3038, 0.0994], ["H", "4a", 0.3112, 0.2105, 0.4092], ["H", "4a", 0.3268, 0.4257, 0.3008], ["H", "4a", 0.3626, 0.2007, 0.5523], ["H", "4a", 0.3985, 0.0569, 0.0348], ["H", "4a", 0.3888, 0.313, 0.3051], ["H", "4a", 0.4101, 0.1122, 0.4712], ["H", "4a", 0.4425, 0.2507, 0.9505], ["H", "4a", 0.3977, 0.4653, 0.545], ["H", "4a", 0.4264, 0.1485, 0.2706], ["H", "4a", 0.4564, 0.4694, 0.9403], ["H", "4a", 0.5147, 0.3033, 0.7646], ["O", "4a", 0.1448, 0.1633, 0.1197], ["O", "4a", 0.1452, 0.2937, 0.605], ["O", "4a", 0.2173, 0.4435, 0.6817], ["S", "4a", 0.1993, 0.3494, 0.7008], ["S", "4a", 0.3753, 0.0577, 0.7467]], "relaxed_in": "r²SCAN+rVV10", "before_relaxation": {"source": "a measured one from the Crystallography Open Database", "space_group": "Cc", "cell": {"a": 8.137, "b": 15.189, "c": 12.775, "beta": 103.08}, "sites": [["C", "4a", 0, 0.0253, 0], ["C", "4a", 0.0296, 0.1077, 0.9366], ["C", "4a", 0.0515, 0.3296, 0.7858], ["C", "4a", 0.0771, 0.2828, 0.9788], ["C", "4a", 0.0816, 0.1854, 0.0165], ["C", "4a", 0.1405, 0.2972, 0.8779], ["C", "4a", 0.1685, 0.0865, 0.7769], ["C", "4a", 0.1767, 0.0901, 0.884], ["C", "4a", 0.1918, 0.3369, 0.0693], ["C", "4a", 0.3216, 0.2842, 0.8764], ["C", "4a", 0.3423, 0.0706, 0.944], ["C", "4a", 0.3621, 0.3064, 0.7854], ["C", "4a", 0.3678, 0.3733, 0.3521], ["C", "4a", 0.3925, 0.1841, 0.4654], ["C", "4a", 0.4574, 0.053, 0.8768], ["H", "4a", 0.0706, 0.0973, 0.7247], ["H", "4a", 0.0712, 0.4604, 0.4012], ["H", "4a", 0.1029, 0.0097, 0.0499], ["H", "4a", 0.1503, 0.3324, 0.1337], ["H", "4a", 0.1914, 0.3975, 0.0479], ["H", "4a", 0.2801, 0.3563, 0.3873], ["H", "4a", 0.3048, 0.3143, 0.0825], ["H", "4a", 0.3226, 0.2099, 0.4022], ["H", "4a", 0.3338, 0.4252, 0.31], ["H", "4a", 0.3511, 0.2008, 0.5273], ["H", "4a", 0.3724, 0.0694, 0.0187], ["H", "4a", 0.3878, 0.3264, 0.3062], ["H", "4a", 0.3898, 0.1211, 0.4586], ["H", "4a", 0.4001, 0.2621, 0.9351], ["H", "4a", 0.4142, 0.4626, 0.5387], ["H", "4a", 0.4368, 0.1577, 0.2716], ["H", "4a", 0.4645, 0.4774, 0.9511], ["H", "4a", 0.4693, 0.3022, 0.7717], ["O", "4a", 0.1253, 0.1705, 0.1113], ["O", "4a", 0.1331, 0.2867, 0.6042], ["O", "4a", 0.195, 0.4367, 0.6715], ["S", "4a", 0.1813, 0.345, 0.6945], ["S", "4a", 0.356, 0.0601, 0.7484]]}}, "measured": ["Measured at 298 K: a = 8.137 Å, b = 15.189 Å, c = 12.775 Å and β = 103.08° (Journal of Organic Chemistry, 2008; COD 4023200). The relaxed volume is 7.0% smaller. In the measured cell, the relaxed fractional coordinates put every atom but H within 0.15 Å of its measured place, and every H within 0.34 Å. A measured place of H is often rough, above all where it was found with X-rays, which hardly see H and put it too near the atom that it is bonded to."], "notes_on_the_results": {"notes": ["DFT reaches this structure both by itself and after a learned potential has taken the relaxation's first steps. No distortion of lower symmetry was looked for, except any that an order of spins or orbitals brings, so the crystal may be unstable against one.", "Its volume ends 7% smaller than in the measured structure from which it began. The calculation leaves out thermal and zero-point expansion.", "The strongest bonds, judged by their lengths, form separate C₁₅H₁₈O₃S₂ groups, and the shortest contact between those is H–H at 2.24 Å. Between atoms other than H it is C–O at 3.26 Å.", "No moments survive from a start with parallel spins.", "The band gap is direct, at the zone-boundary point k = (0.5, 0.5, −0.5). Here k is in the reciprocal axes of the conventional cell."]}, "run_times": {"relaxation_and_ground_state": ["The learned potential PET-MAD, first guess at the structure, which DFT may not use (76 atoms): 64 s on 4 vCPUs (AMD EPYC).", "r²SCAN+rVV10 single point, 2 runs (76 atoms, 12 k-points, spin-polarised): 11 s each on 16 vCPUs (AMD EPYC).", "r²SCAN+rVV10 relaxation, 3 runs (76 atoms): from 56 s (12 k-points, 14 steps) to 66 s (75 k-points, 2 steps) on 16 vCPUs (Intel Xeon), summing to 3.0 min.", "r²SCAN+rVV10 single point with band energies, 2 runs (76 atoms, 12 k-points): 37 s (bands at 30 k-points) and 62 s (bands at 64 k-points) on 16 vCPUs (Intel Xeon).", "Together these used 85 vCPU-minutes."]}}